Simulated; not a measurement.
{"formula": "Fe13Si3", "space_group": "Pm-3m", "property": "relaxed structure and formation energy", "method": {"name": "r²SCAN", "program": "dft", "known_error": "On magnetic metals in our tests, it missed measured formation enthalpies by 0.08 eV per atom and volumes by 2% on average. Its competing phases and elements may have used one too. Put on one zero, their energies agreed within 0.13 meV per atom in nine of ten, but about one magnetic run in fifty ended in another state."}, "notes": ["A learned potential took the relaxation's first steps, and DFT finished it. No distortion of lower symmetry was looked for, except any that an order of spins or orbitals brings, so the crystal may be unstable against one.", "The hull is built from a list of measured and predicted phases of these elements, in the same method. Most of those were relaxed by a learned potential and then loosely by DFT, which in a few left the potential's cell as it was.", "In our tests the cohesive energies of 22 transition metals missed by 0.4 eV per atom on average, and a compound carries its elements' errors in proportion.", "The states at the Fermi level are averaged over about 0.1 eV.", "A label such as Fe1 counts that element's sites, in the structure's order.", "The formation energy is relative to ferromagnetic bcc Fe and diamond Si.", "Our list of phases has no other structure of this formula, so none was compared.", "r²SCAN puts the magnetic metals Cr, Fe and Co too low in energy beside many of their compounds, so one that has been made can seem unstable, most of all where that element is among its competing phases. In our tests, the formation energies of CoSb, Co₂P, Zr₂Co, HfCo₂, FeGe, FeSi and Cr₃Si lay about 0.1 to 0.2 eV per atom above measured ones, but those of Pt's alloys with Cr or Fe (CrPt₃, FePt, FePt₃ and Fe₃Pt) lay about as far below.", "r²SCAN can give a metal moments that are too large, or that the real one lacks, and can choose the wrong order."], "values": {"formation_energy_eV_per_atom": -0.155, "energy_above_hull_meV_per_atom": 17, "cohesive_energy_eV_per_atom": 4.82, "band_gap_eV": 0.0, "states_at_fermi_level_per_eV_per_atom": 0.71, "unenhanced_sommerfeld_coefficient_mJ_per_K2_per_mol_of_atoms": 1.67, "density_g_per_cm3": 7.42, "volume_Å3_per_atom": 11.34, "magnetic_order": "ferromagnetic", "kind_of_order_is_decided_in_this_method": true, "net_moment_μB_per_formula_unit": 31.18, "dimensions_of_bonding": 3, "is_polar": false, "nearest_neighbours_Å": {"Fe–Fe": 2.45, "Fe–Si": 2.45}, "neighbours": {"Fe1": "8 Fe at 2.46 Å and 6 Si at 2.83 Å", "Fe2": "14 Fe (8 at 2.45 and 6 at 2.83 Å)", "Fe3": "10 Fe (8 at 2.45 and 2 at 2.83 Å) and 4 Si at 2.83 Å", "Fe4": "11 Fe (5 at 2.45 to 2.46 and 6 at 2.82 to 2.84 Å) and 3 Si at 2.45 Å", "Si": "14 Fe (8 at 2.45 and 6 at 2.83 Å)"}, "lowest_mixture_of_other_formulas": [{"formula": "Fe13Si2", "space_group": "C2/m", "share_of_atoms": 0.536, "formation_energy_eV_per_atom": -0.133, "structure_is_by_analogy": true}, {"formula": "Fe3Si", "space_group": "Pm-3n", "share_of_atoms": 0.464, "formation_energy_eV_per_atom": -0.217, "structure_is_from": "our own calculations"}], "energy_above_that_mixture_meV_per_atom": 17}, "structure": {"cell": {"a": 5.661}, "sites": [["Fe", "1a", 0, 0, 0], ["Fe", "1b", 0.5, 0.5, 0.5], ["Fe", "3c", 0, 0.5, 0.5], ["Fe", "8g", 0.2505, 0.2505, 0.2505], ["Si", "3d", 0.5, 0, 0]], "relaxed_in": "r²SCAN", "before_relaxation": {"source": "a calculated one, made by putting other elements into a structure from the Materials Project or the Crystallography Open Database and relaxing it with the learned potential PET-OMat", "space_group": "Pm-3m", "cell": {"a": 5.612}, "sites": [["Fe", "1a", 0, 0, 0], ["Fe", "1b", 0.5, 0.5, 0.5], ["Fe", "3c", 0, 0.5, 0.5], ["Fe", "8g", 0.2497, 0.2497, 0.2497], ["Si", "3d", 0.5, 0, 0]]}}, "notes_on_the_results": {"notes": ["The Fe₃Si in the mixture lies 15 meV per atom below a measured form, which is in space group Fm-3m (COD 9015475).", "The relaxed crystal is itself among the listed phases, one built by analogy."]}, "run_times": {"relaxation_and_ground_state": ["The learned potential PET-OMat, first guess at the structure, which DFT may not use (16 atoms): 6 s on 4 vCPUs (AMD EPYC).", "r²SCAN single point, 20 runs: from 6 s (16 atoms, 256 k-points, light settings) to 4.7 min (32 atoms, 128 k-points, spin-polarised, light settings) on 4 vCPUs, summing to 12 min.", "r²SCAN single point (32 atoms, 250 k-points, spin-polarised): 5 s on one H100 GPU.", "r²SCAN relaxation, 3 runs (spin-polarised): from 39 s (16 atoms, 256 k-points, 5 steps) to 5.4 min (32 atoms, 5×5×5 k-mesh, 6 steps) on 4 vCPUs (Intel Xeon), summing to 7.0 min.", "r²SCAN relaxation (32 atoms, 175 k-points, spin-polarised, 8 steps): 2.4 min on 16 vCPUs (AMD EPYC).", "r²SCAN single point, 2 runs (16 atoms, 256 k-points, spin-polarised, light settings): 27 to 35 s each on 4 vCPUs (AMD EPYC).", "r²SCAN single point with band energies (16 atoms, 500 k-points, bands at 55 k-points, spin-polarised): 2.3 min on 4 vCPUs (AMD EPYC 7R43).", "Together these used 2.1 vCPU-hours and 5 s of an H100."]}}